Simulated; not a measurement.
{"material": "amorphous In₂Si₂O₇ on monolayer WSe₂", "family": "amorphous insulators on monolayer channels", "design": {"channel": "WSe2", "host": "Si", "guest": "In", "share": 0.5, "nitrogen": 0}, "what": "one periodic stack of amorphous In₂Si₂O₇ and monolayer WSe₂, with two interfaces", "formula": "In26W12H8O95Se24Si26", "method": "A stack is periodic, with one perfect trigonal prismatic sheet of 12 formula units between the two faces of a film of the insulator. The film was melted and quenched alone by the learned potential PET-MAD, with every mass set to 25 u, and four hydrogens on each face, which extra anions balance (two H₂O in an oxide). Restraints kept it within 21 Å, the anions apart, and each hydrogen on an anion near its face. That potential, with D3's dispersion, laid the sheet on the film and set the stack's height. Then r²SCAN+rVV10 relaxed its atoms for up to about eight steps at Γ, and r²SCAN at one other k-point lined up the sheet and the film's middle by the potentials at their atoms. The insulator's edges are medians over 6 cells of the glass alone, which PET-MAD quenched and r²SCAN relaxed. They are from PBE0 with 1/ε∞ of exact exchange, in one snapshot of PET-MAD's zero-point and 300 K vibrations. The sheet is cut from the 2H crystal, as r²SCAN+rVV10 relaxes that. Its edges are the free sheet's in HSE06, each moved as spin–orbit coupling moves r²SCAN's. The code is our DFT code, but for the crystal, the spin–orbit shifts and the glass's ε∞, which are VASP's.", "check_against_measurements": {"summary": "This method failed its check, against 20 barriers for holes by photoemission on MoS₂ and WS₂ of one or more layers. A change of insulator was 1.31 eV off (root mean square), where 0.5 was allowed and predicting no change gives 1.28. The values were 1.0 eV off, and the worst, one each of TiO₂ and ZnO, 2.5 eV. Three changes of channel on silica were 0.95 eV off, against 0.57. Six conduction edges by internal photoemission were from 0.4 eV too low to 1.4 eV too high. These figures are from before hydrogen was tethered to the anions in the melt. The channel's gap, which the barrier for electrons subtracts, is unchecked, as are the density, the permittivity and the bonds.", "properties": {}}, "caveats": ["The barriers rest on the dipoles of the film's faces, which the potential and the assumed amount of hydrogen set, and the standard errors leave that out. The potential feels no long-range field, and nothing keeps a film unpolarised. So a stack's barriers are for the film's middle, between faces whose own can differ by 2 eV. An insulator that is grown on a sheet may meet it quite differently, and its screening of the sheet's gap isn't included.", "A stack has a gap if r²SCAN gives it over 0.3 eV at its one k-point. The others are averaged in, and the mean is unsound if they are the majority.", "By our own rule, a cell is partly crystallised if its cations' strongest Bragg peak is over half a perfect crystal's. Glassy ones have 0.15 to 0.4 of it, and some lie between.", "The hybrid's gaps of these glasses can miss those of real films by about 2 eV either way. Silica's is 9.9 eV against a measured 8.9 (Afanas'ev and Stesmans, 2000).", "The quick quench leaves defects in some films, such as molecules of water, or silicon with under four anions."], "against_photoemission": "This very pair wasn't compared. In the check's SiO₂ on multilayer WSe₂, the insulator's conduction edge over the channel's valence edge is 0.41 eV below one group's measured value. This design may miss by another amount.", "this_stack": {"electron_barrier_ev": -1.223, "hole_barrier_ev": 4.651, "r2scan_gap_at_one_k_point_ev": 0.404}, "mean_of_all_stacks": {"electron_barrier_ev": -0.42, "hole_barrier_ev": 3.853, "percent_with_a_gap": 93.75}, "partly_crystallised": false, "strongest_bragg_peak_of_the_cations": 0.171, "closest_pair_across_without_hydrogen": {"atoms": "Se–O", "angstrom": 3.08}, "hydrogens_on_no_anion": 0, "oxygens_with_two_or_more_hydrogens": 0, "silicons_with_under_four_anions": 0, "quench_ps": 14.7, "structure_from_learned_potential": {"lattice_angstrom": [[11.424, 0.0, 0.0], [-5.712, 9.894, 0.0], [0.0, 0.0, 27.033]], "sites_fractional": [["W", 0.1609, 0.6692, 0.058], ["Se", 0.827, 0.3338, 0.9968], ["Se", 0.8274, 0.336, 0.1193], ["W", 0.3281, 0.0027, 0.0582], ["Se", 0.995, 0.6696, 0.9962], ["Se", 0.9925, 0.6674, 0.1189], ["W", 0.1611, 0.1685, 0.0584], ["Se", 0.8283, 0.8357, 0.9966], ["Se", 0.8262, 0.8339, 0.1195], ["W", 0.3269, 0.5017, 0.0581], ["Se", 0.9949, 0.1677, 0.9968], ["Se", 0.9939, 0.1681, 0.1199], ["W", 0.4945, 0.8362, 0.0575], ["Se", 0.1601, 0.5019, 0.9968], ["Se", 0.1606, 0.5024, 0.1197], ["W", 0.4938, 0.3356, 0.0577], ["Se", 0.1613, 0.0023, 0.9966], ["Se", 0.1607, 0.0014, 0.1199], ["W", 0.6603, 0.6692, 0.0571], ["Se", 0.327, 0.3348, 0.9965], ["Se", 0.3283, 0.3363, 0.1197], ["W", 0.8274, 0.0015, 0.0582], ["Se", 0.4924, 0.6682, 0.9962], ["Se", 0.4946, 0.6697, 0.1188], ["W", 0.6609, 0.1682, 0.0582], ["Se", 0.3274, 0.8362, 0.9964], ["Se", 0.3283, 0.8356, 0.1192], ["W", 0.8274, 0.5018, 0.0571], ["Se", 0.4945, 0.169, 0.9968], ["Se", 0.495, 0.1701, 0.1197], ["W", 0.9942, 0.8354, 0.0581], ["Se", 0.6603, 0.5017, 0.9954], ["Se", 0.6613, 0.5038, 0.1172], ["W", 0.9939, 0.3345, 0.0582], ["Se", 0.6619, 0.0027, 0.9963], ["Se", 0.6606, 0.0015, 0.1196], ["O", 0.1943, 0.2401, 0.8755], ["O", 0.3077, 0.5738, 0.4876], ["Si", 0.9099, 0.14, 0.749], ["In", 0.1333, 0.2506, 0.3441], ["O", 0.2953, 0.8423, 0.4947], ["O", 0.8195, 0.4199, 0.319], ["In", 0.29, 0.4137, 0.4404], ["In", 0.3189, 0.2096, 0.6149], ["In", 0.6476, 0.3544, 0.6107], ["In", 0.2786, 0.6721, 0.625], ["Si", 0.8606, 0.5502, 0.6832], ["O", 0.1571, 0.6614, 0.5703], ["O", 0.478, 0.8335, 0.3277], ["In", 0.1329, 0.853, 0.2805], ["O", 0.4863, 0.4573, 0.4301], ["O", 0.3714, 0.6712, 0.6856], ["O", 0.6393, 0.7395, 0.8836], ["O", 0.4684, 0.0009, 0.396], ["O", 0.7689, 0.5515, 0.575], ["O", 0.6872, 0.3828, 0.4928], ["O", 0.1756, 0.6103, 0.7681], ["In", 0.2875, 0.035, 0.3978], ["O", 0.5442, 0.0773, 0.8899], ["Si", 0.1196, 0.3465, 0.5817], ["O", 0.6196, 0.7283, 0.6519], ["O", 0.161, 0.7761, 0.218], ["O", 0.214, 0.4608, 0.3696], ["Si", 0.7418, 0.8589, 0.3986], ["Si", 0.5729, 0.5608, 0.3857], ["In", 0.3247, 0.6429, 0.3328], ["O", 0.2697, 0.2706, 0.2847], ["O", 0.8916, 0.4714, 0.8924], ["Si", 0.9047, 0.6815, 0.5911], ["O", 0.4882, 0.3592, 0.5811], ["O", 0.9992, 0.1267, 0.704], ["O", 0.0421, 0.3677, 0.6273], ["O", 0.446, 0.7465, 0.5685], ["Si", 0.35, 0.1964, 0.3101], ["O", 0.2581, 0.0687, 0.5523], ["O", 0.8257, 0.0434, 0.6117], ["O", 0.7794, 0.7764, 0.8048], ["O", 0.2747, 0.49, 0.5781], ["In", 0.2849, 0.9793, 0.7582], ["O", 0.8712, 0.9337, 0.4343], ["O", 0.8501, 0.2132, 0.4504], ["O", 0.8488, 0.2279, 0.7238], ["O", 0.1868, 0.7334, 0.3316], ["In", 0.6853, 0.311, 0.2648], ["O", 0.3185, 0.2919, 0.4978], ["O", 0.1225, 0.8022, 0.7423], ["Si", 0.3974, 0.6013, 0.5399], ["Si", 0.5168, 0.1492, 0.8425], ["O", 0.6197, 0.1728, 0.7991], ["Si", 0.9219, 0.953, 0.3089], ["In", 0.7638, 0.339, 0.7645], ["O", 0.1033, 0.5936, 0.4155], ["O", 0.9395, 0.9784, 0.5264], ["Si", 0.5047, 0.667, 0.6971], ["O", 0.3192, 0.5649, 0.2612], ["In", 0.1396, 0.4305, 0.7917], ["O", 0.7873, 0.8571, 0.3423], ["O", 0.2924, 0.0339, 0.3083], ["O", 0.1513, 0.2243, 0.5919], ["O", 0.1752, 0.0825, 0.7565], ["O", 0.9043, 0.93, 0.883], ["Si", 0.3805, 0.3779, 0.7327], ["O", 0.8666, 0.7954, 0.6179], ["O", 0.6032, 0.0323, 0.6444], ["O", 0.944, 0.6616, 0.3595], ["O", 0.887, 0.2242, 0.8924], ["In", 0.2282, 0.873, 0.5632], ["O", 0.0165, 0.2111, 0.7936], ["Si", 0.5649, 0.9599, 0.3627], ["O", 0.7858, 0.2107, 0.2501], ["Si", 0.0943, 0.7072, 0.3808], ["In", 0.9894, 0.0182, 0.5992], ["In", 0.9732, 0.8525, 0.4764], ["O", 0.0972, 0.2639, 0.4238], ["O", 0.8276, 0.4429, 0.4125], ["Si", 0.9439, 0.3729, 0.8701], ["In", 0.991, 0.1265, 0.8673], ["In", 0.1564, 0.6294, 0.4935], ["O", 0.7612, 0.386, 0.6784], ["O", 0.5514, 0.5451, 0.2117], ["O", 0.4357, 0.0003, 0.7162], ["O", 0.4483, 0.3036, 0.7605], ["O", 0.8486, 0.6503, 0.464], ["Si", 0.766, 0.7448, 0.6659], ["Si", 0.1393, 0.1215, 0.7037], ["O", 0.3345, 0.2214, 0.3691], ["O", 0.9325, 0.3808, 0.8105], ["O", 0.7611, 0.2731, 0.5879], ["In", 0.6283, 0.9342, 0.5843], ["Si", 0.2807, 0.1345, 0.4964], ["O", 0.6755, 0.5189, 0.3613], ["O", 0.5279, 0.5944, 0.5277], ["Si", 0.863, 0.5657, 0.8518], ["O", 0.049, 0.0469, 0.3442], ["O", 0.5188, 0.292, 0.8606], ["In", 0.9771, 0.3675, 0.4009], ["Si", 0.8279, 0.503, 0.4697], ["O", 0.1485, 0.048, 0.4616], ["O", 0.7539, 0.6052, 0.6853], ["O", 0.6481, 0.7032, 0.4142], ["In", 0.4398, 0.4664, 0.2714], ["In", 0.3189, 0.2377, 0.8235], ["O", 0.4769, 0.5591, 0.3411], ["O", 0.4009, 0.1218, 0.468], ["In", 0.4876, 0.9932, 0.4728], ["O", 0.3392, 0.8929, 0.6265], ["O", 0.3546, 0.0628, 0.8277], ["In", 0.9665, 0.1236, 0.4748], ["O", 0.2711, 0.2749, 0.6896], ["O", 0.4985, 0.2873, 0.2852], ["Si", 0.7911, 0.7822, 0.8649], ["Si", 0.742, 0.8427, 0.7599], ["O", 0.7281, 0.4535, 0.2121], ["O", 0.1342, 0.8418, 0.4125], ["O", 0.5829, 0.7548, 0.746], ["In", 0.8197, 0.2701, 0.5187], ["O", 0.4661, 0.1629, 0.6401], ["O", 0.8728, 0.0476, 0.2791], ["O", 0.0056, 0.6586, 0.8231], ["Si", 0.0676, 0.6608, 0.7687], ["O", 0.9337, 0.5526, 0.7346], ["O", 0.829, 0.6677, 0.8826], ["In", 0.5387, 0.4298, 0.5081], ["O", 0.9488, 0.2588, 0.3339], ["O", 0.682, 0.0858, 0.3314], ["O", 0.6409, 0.0442, 0.5207], ["O", 0.8295, 0.8501, 0.7109], ["O", 0.2975, 0.4015, 0.777], ["O", 0.7407, 0.4691, 0.8154], ["O", 0.015, 0.7835, 0.5507], ["O", 0.6457, 0.9267, 0.4058], ["O", 0.7901, 0.9994, 0.7713], ["O", 0.1353, 0.0362, 0.6544], ["O", 0.4765, 0.5138, 0.7027], ["O", 0.9659, 0.6363, 0.6389], ["O", 0.9457, 0.4887, 0.4985], ["O", 0.9634, 0.866, 0.2736], ["Si", 0.8117, 0.5116, 0.3606], ["O", 0.0293, 0.301, 0.5306], ["O", 0.1176, 0.4484, 0.8729], ["Si", 0.8214, 0.1504, 0.2977], ["In", 0.8404, 0.218, 0.6459], ["Si", 0.4601, 0.0228, 0.6584], ["H", 0.3687, 0.6357, 0.2373], ["H", 0.6248, 0.524, 0.2125], ["H", 0.8242, 0.5142, 0.2112], ["H", 0.186, 0.7097, 0.2261], ["H", 0.5987, 0.372, 0.8445], ["H", 0.1572, 0.3998, 0.8892], ["H", 0.6355, 0.0931, 0.8907], ["H", 0.6213, 0.7335, 0.9186]]}, "structure_after_r2scan": {"lattice_angstrom": [[11.424, 0.0, 0.0], [-5.712, 9.894, 0.0], [0.0, 0.0, 27.033]], "sites_fractional": [["W", 0.1159, 0.6257, 0.0617], ["Se", 0.7816, 0.2909, 1.0], ["Se", 0.7815, 0.2925, 0.1236], ["W", 0.2822, 0.9582, 0.0622], ["Se", 0.9496, 0.6266, 0.9999], ["Se", 0.9481, 0.6239, 0.1228], ["W", 0.1164, 0.1251, 0.0626], ["Se", 0.7825, 0.7913, 0.0008], ["Se", 0.7819, 0.7907, 0.1242], ["W", 0.2821, 0.458, 0.0622], ["Se", 0.9501, 0.1245, 0.0006], ["Se", 0.9486, 0.1248, 0.1242], ["W", 0.449, 0.792, 0.0616], ["Se", 0.1149, 0.4574, 0.0006], ["Se", 0.1149, 0.4585, 0.1237], ["W", 0.449, 0.2919, 0.0618], ["Se", 0.1161, 0.9589, 0.0004], ["Se", 0.1156, 0.9579, 0.1243], ["W", 0.6154, 0.6241, 0.0621], ["Se", 0.282, 0.2913, 0.0003], ["Se", 0.2835, 0.2926, 0.1242], ["W", 0.7824, 0.9579, 0.0623], ["Se", 0.4487, 0.6245, 0.0002], ["Se", 0.4489, 0.6255, 0.1236], ["W", 0.6156, 0.125, 0.0618], ["Se", 0.2826, 0.7925, 0.9998], ["Se", 0.2828, 0.7911, 0.1236], ["W", 0.7818, 0.4582, 0.0611], ["Se", 0.4483, 0.1248, 0.0003], ["Se", 0.4494, 0.1254, 0.1238], ["W", 0.9493, 0.792, 0.0621], ["Se", 0.615, 0.4582, 0.9994], ["Se", 0.6162, 0.4574, 0.1232], ["W", 0.9479, 0.2907, 0.0621], ["Se", 0.6167, 0.9587, 0.0], ["Se", 0.6155, 0.9583, 0.1238], ["O", 0.2028, 0.2539, 0.8724], ["O", 0.3188, 0.5852, 0.486], ["Si", 0.9178, 0.1492, 0.7489], ["In", 0.1514, 0.266, 0.3397], ["O", 0.3074, 0.8498, 0.4928], ["O", 0.8284, 0.4127, 0.3251], ["In", 0.3009, 0.429, 0.4367], ["In", 0.3295, 0.2201, 0.613], ["In", 0.66, 0.3657, 0.607], ["In", 0.2888, 0.6832, 0.6235], ["Si", 0.873, 0.5577, 0.6821], ["O", 0.1678, 0.6728, 0.5686], ["O", 0.4925, 0.8445, 0.3235], ["In", 0.1393, 0.8546, 0.2778], ["O", 0.4963, 0.4674, 0.4273], ["O", 0.3832, 0.683, 0.6838], ["O", 0.6435, 0.7516, 0.8824], ["O", 0.48, 0.01, 0.392], ["O", 0.7851, 0.5643, 0.5746], ["O", 0.6956, 0.3926, 0.4947], ["O", 0.1805, 0.6078, 0.7707], ["In", 0.2986, 0.0414, 0.3926], ["O", 0.5517, 0.0854, 0.89], ["Si", 0.1307, 0.357, 0.5797], ["O", 0.6301, 0.7343, 0.6516], ["O", 0.0918, 0.7166, 0.2246], ["O", 0.2314, 0.4736, 0.3655], ["Si", 0.753, 0.8689, 0.3967], ["Si", 0.5852, 0.5701, 0.3827], ["In", 0.3418, 0.6524, 0.3269], ["O", 0.2889, 0.2833, 0.2813], ["O", 0.8868, 0.4787, 0.8925], ["Si", 0.9192, 0.6949, 0.5916], ["O", 0.4986, 0.3715, 0.5791], ["O", 0.0096, 0.1367, 0.7042], ["O", 0.0527, 0.3782, 0.6252], ["O", 0.4575, 0.7568, 0.5677], ["Si", 0.3687, 0.2057, 0.3044], ["O", 0.2719, 0.0807, 0.5495], ["O", 0.8346, 0.0551, 0.611], ["O", 0.7921, 0.796, 0.8056], ["O", 0.2851, 0.5005, 0.5761], ["In", 0.2928, 0.9832, 0.7588], ["O", 0.8802, 0.9441, 0.4334], ["O", 0.8613, 0.2222, 0.4482], ["O", 0.8633, 0.243, 0.7234], ["O", 0.2027, 0.7412, 0.3304], ["In", 0.7177, 0.3442, 0.2604], ["O", 0.3265, 0.2998, 0.4942], ["O", 0.1358, 0.8034, 0.7416], ["Si", 0.4084, 0.6125, 0.5383], ["Si", 0.5264, 0.1569, 0.8425], ["O", 0.6292, 0.1805, 0.7988], ["Si", 0.9366, 0.968, 0.307], ["In", 0.7748, 0.3486, 0.7658], ["O", 0.11, 0.5968, 0.4143], ["O", 0.948, 0.9923, 0.5256], ["Si", 0.5134, 0.6731, 0.6962], ["O", 0.3328, 0.5663, 0.2572], ["In", 0.1457, 0.4296, 0.7972], ["O", 0.8018, 0.8735, 0.3406], ["O", 0.3029, 0.0408, 0.3018], ["O", 0.1623, 0.2347, 0.5901], ["O", 0.1826, 0.0851, 0.7546], ["O", 0.909, 0.9417, 0.8863], ["Si", 0.3871, 0.383, 0.7317], ["O", 0.8771, 0.8053, 0.6183], ["O", 0.6134, 0.0436, 0.6436], ["O", 0.9561, 0.6654, 0.3577], ["O", 0.8954, 0.238, 0.8959], ["In", 0.2418, 0.885, 0.5607], ["O", 0.0176, 0.2121, 0.7956], ["Si", 0.5779, 0.9691, 0.3594], ["O", 0.7993, 0.2253, 0.2482], ["Si", 0.1077, 0.7131, 0.3788], ["In", 0.9972, 0.0288, 0.5983], ["In", 0.9788, 0.8631, 0.4772], ["O", 0.1093, 0.2772, 0.4202], ["O", 0.8354, 0.4544, 0.4153], ["Si", 0.9463, 0.3847, 0.8728], ["In", 0.9989, 0.1397, 0.8726], ["In", 0.1653, 0.6374, 0.4919], ["O", 0.7745, 0.395, 0.674], ["O", 0.5962, 0.5953, 0.2181], ["O", 0.4426, 0.0122, 0.7144], ["O", 0.4564, 0.3098, 0.7593], ["O", 0.8576, 0.6612, 0.4661], ["Si", 0.7763, 0.7519, 0.6663], ["Si", 0.1473, 0.1271, 0.7025], ["O", 0.3557, 0.2285, 0.364], ["O", 0.9384, 0.3868, 0.8129], ["O", 0.7712, 0.2804, 0.5856], ["In", 0.638, 0.9478, 0.5828], ["Si", 0.2891, 0.1424, 0.4931], ["O", 0.687, 0.5257, 0.3591], ["O", 0.5386, 0.6049, 0.5255], ["Si", 0.8665, 0.5764, 0.8513], ["O", 0.0635, 0.0619, 0.3429], ["O", 0.5276, 0.3002, 0.8591], ["In", 0.9793, 0.3729, 0.3965], ["Si", 0.8372, 0.5139, 0.4721], ["O", 0.1535, 0.0552, 0.4601], ["O", 0.7659, 0.6124, 0.685], ["O", 0.6636, 0.7121, 0.4115], ["In", 0.4623, 0.477, 0.267], ["In", 0.3281, 0.2449, 0.8231], ["O", 0.4917, 0.5702, 0.338], ["O", 0.4067, 0.1272, 0.4639], ["In", 0.4975, 0.0013, 0.469], ["O", 0.3511, 0.9041, 0.6244], ["O", 0.3642, 0.07, 0.8272], ["In", 0.9842, 0.1368, 0.4716], ["O", 0.2802, 0.2794, 0.6881], ["O", 0.5173, 0.2977, 0.2788], ["Si", 0.7976, 0.7961, 0.8661], ["Si", 0.7497, 0.8525, 0.7593], ["O", 0.7839, 0.5173, 0.222], ["O", 0.1483, 0.8494, 0.4097], ["O", 0.5912, 0.7579, 0.7454], ["In", 0.8305, 0.277, 0.5167], ["O", 0.4772, 0.1738, 0.6371], ["O", 0.888, 0.0612, 0.2763], ["O", 0.0102, 0.6648, 0.8224], ["Si", 0.0762, 0.6625, 0.7694], ["O", 0.9432, 0.5558, 0.7337], ["O", 0.8339, 0.6795, 0.8813], ["In", 0.5433, 0.4374, 0.5052], ["O", 0.9651, 0.2699, 0.3306], ["O", 0.6998, 0.0954, 0.3305], ["O", 0.6474, 0.0551, 0.5189], ["O", 0.8394, 0.857, 0.7112], ["O", 0.3016, 0.4041, 0.7753], ["O", 0.747, 0.4809, 0.8134], ["O", 0.0282, 0.7993, 0.5513], ["O", 0.6516, 0.9307, 0.4041], ["O", 0.7897, 0.0083, 0.7666], ["O", 0.1421, 0.0437, 0.6523], ["O", 0.4813, 0.5186, 0.701], ["O", 0.9809, 0.6499, 0.6392], ["O", 0.9553, 0.4986, 0.4999], ["O", 0.9777, 0.8809, 0.2721], ["Si", 0.822, 0.5168, 0.3617], ["O", 0.0419, 0.3117, 0.5283], ["O", 0.1198, 0.4683, 0.8755], ["Si", 0.8351, 0.1625, 0.2949], ["In", 0.8506, 0.2316, 0.6455], ["Si", 0.4699, 0.0342, 0.6568], ["H", 0.3732, 0.6292, 0.2301], ["H", 0.6748, 0.5819, 0.2194], ["H", 0.8818, 0.5745, 0.2243], ["H", 0.1455, 0.6733, 0.2261], ["H", 0.6067, 0.3806, 0.8432], ["H", 0.1624, 0.4456, 0.9019], ["H", 0.6437, 0.1052, 0.8944], ["H", 0.6263, 0.7587, 0.9167]]}, "definitions": "The barrier for holes is the channel's valence edge less the insulator's, and that for electrons is the insulator's conduction edge less the channel's. By our own rule, the glass's valence edge passes over one filled level for every 20 anions, which in oxides usually puts it 0.2 to 0.7 eV under the highest, and with nitrogen can put it further. Its conduction edge passes over up to as many empty levels that are spread over fewer than ten atoms.", "run_times": ["r²SCAN and HSE06 on the channel in our DFT code, 2 runs (3 to 12 atoms): 24 to 45 s each on 16 vCPUs (AMD EPYC, Intel Xeon).", "melt, quench and vibrations of the glass with PET-MAD, 6 runs (121 atoms): 1,505 to 3,036 s each on 4 vCPUs (AMD EPYC, Intel Xeon).", "r²SCAN relaxation of the glass in our DFT code, 6 runs (121 atoms): 483 to 802 s each on 16 vCPUs (AMD EPYC, Intel Xeon).", "levels of the glass in our DFT code, once with HSE06 and twice with dielectric-dependent PBE0, 6 runs (121 atoms): 249 to 633 s each on 16 vCPUs (AMD EPYC, Intel Xeon).", "melt and quench of the film with PET-MAD, 16 runs (155 atoms): 1,065 to 4,003 s each on 4 vCPUs (AMD EPYC, Intel Xeon).", "relaxation of the sheet on the film with PET-MAD and D3, 16 runs (191 atoms): 547 to 1,160 s each on 4 vCPUs (AMD EPYC).", "r²SCAN+rVV10 relaxation of the stack in our DFT code, 16 runs (191 atoms): 89 to 227 s each on 16 vCPUs (AMD EPYC)."]}